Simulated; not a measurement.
{"formula": "TiNbNi", "space_group": "Fddd", "property": "relaxed structure and formation energy", "method": {"name": "r²SCAN", "program": "dft", "known_error": "On alloys and other crystals with few anions or none in our tests, it missed measured formation enthalpies by 0.05 eV per atom and volumes by 1.5% on average. Its competing phases and elements may have used any of our builds. Put on one zero, their energies agreed within 0.13 meV per atom in nine of ten, but about one magnetic run in fifty ended in another state."}, "notes": ["A learned potential took the relaxation's first steps, and DFT finished it. No distortion of lower symmetry was looked for, except any that an order of spins or orbitals brings, so the crystal may be unstable against one.", "The hull is built from a list of measured and predicted phases of these elements, in the same method. Most of those were relaxed by a learned potential and then loosely by DFT, which in a few left the potential's cell as it was.", "In our tests the cohesive energies of 22 transition metals missed by 0.4 eV per atom on average, and a compound carries its elements' errors in proportion.", "The states at the Fermi level are averaged over about 0.1 eV.", "The formation energy is relative to ω-Ti (lower in r²SCAN than its usual form), bcc Nb and ferromagnetic fcc Ni."], "caution": "Some of these results are doubtful; see the notes after them.", "values": {"formation_energy_eV_per_atom": -0.235, "energy_above_hull_meV_per_atom": 32, "cohesive_energy_eV_per_atom": 5.49, "band_gap_eV": 0.0, "states_at_fermi_level_per_eV_per_atom": 0.91, "unenhanced_sommerfeld_coefficient_mJ_per_K2_per_mol_of_atoms": 2.16, "density_g_per_cm3": 7.31, "volume_Å3_per_atom": 15.11, "magnetic_order": "ferromagnetic", "kind_of_order_is_decided_in_this_method": false, "net_moment_μB_per_formula_unit": 0.21, "dimensions_of_bonding": 3, "is_polar": false, "nearest_neighbours_Å": {"Ni–Ni": 2.42, "Ti–Ni": 2.52, "Nb–Ni": 2.65}, "neighbours": {"Ti": "4 Ni (2 at 2.52 and 2 at 2.57 Å), 3 Ti (1 at 2.83 and 2 at 2.95 Å) and 8 Nb (2 at 3.10, 4 at 3.12 and 2 at 3.40 Å)", "Nb": "4 Ni (2 at 2.65 and 2 at 2.67 Å), 3 Nb (2 at 2.72 and 1 at 2.90 Å) and 8 Ti (2 at 3.10, 4 at 3.12 and 2 at 3.40 Å)", "Ni": "2 Ni at 2.42 Å, 4 Ti (2 at 2.52 and 2 at 2.57 Å) and 4 Nb (2 at 2.65 and 2 at 2.67 Å)"}, "lowest_mixture_of_other_formulas": [{"formula": "TiNi", "space_group": "Cmcm", "share_of_atoms": 0.667, "formation_energy_eV_per_atom": -0.4, "structure_is_from": "the Materials Project"}, {"formula": "Nb", "share_of_atoms": 0.333}], "energy_above_that_mixture_meV_per_atom": 32}, "structure": {"origin_choice": 2, "cell": {"a": 4.757, "b": 8.422, "c": 18.104}, "sites": [["Ti", "16g", 0.125, 0.125, 0.0469], ["Nb", "16f", 0.125, 0.4531, 0.125], ["Ni", "16g", 0.125, 0.125, 0.5008]], "relaxed_in": "r²SCAN", "before_relaxation": {"source": "a calculated one from the Alexandria database", "space_group": "Fddd", "origin_choice": 2, "cell": {"a": 4.797, "b": 8.473, "c": 18.199}, "sites": [["Ti", "16g", 0.125, 0.125, 0.0473], ["Nb", "16f", 0.125, 0.4532, 0.125], ["Ni", "16g", 0.125, 0.125, 0.5009]]}}, "notes_on_the_results": {"notes": ["Another structure of this formula, one from Alexandria in space group Fmmm, lies 10 meV per atom below the crystal. That structure has a formation energy of −0.245 eV per atom and 15.1 Å³ per atom, and is listed with 6 atoms in its primitive cell. On its own mesh of k-points, that structure's gap is zero in r²SCAN.", "The magnetic order is undecided, since the lowest states are too close to rank with confidence. DFT often gives a metal weak moments that the real one lacks, so this one's may not be real."]}, "run_times": {"relaxation_and_ground_state": ["The learned potential PET-OMat, first guess at the structure, which DFT may not use (12 atoms): 8 s on 4 vCPUs (AMD EPYC).", "r²SCAN single point, 2 runs (12 atoms): 22 s (243 k-points, light settings) and 26 s (75 k-points, spin-polarised) on 4 vCPUs (Intel Xeon).", "r²SCAN single point, 12 runs: from 6 s (12 atoms, 540 k-points) to 1.9 min (24 atoms, 120 k-points, spin-polarised, light settings) on 16 vCPUs, summing to 8.6 min.", "r²SCAN relaxation, 2 runs (12 atoms): 15 s (240 k-points, spin-polarised, 6 steps) and 40 s (540 k-points, 5 steps) on 16 vCPUs.", "r²SCAN single point with band energies (12 atoms, 540 k-points, bands at 229 k-points, spin-polarised): 23 s on 16 vCPUs (AMD EPYC).", "Together these used 2.7 vCPU-hours."]}}